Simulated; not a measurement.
{"title": "Selective deposition: binding and first reactions of Cu(hfac)₂ [bis(hexafluoroacetylacetonato)copper] on methylated amorphous SiO₂ (a model of SiOCH), with 2.8 Si–CH₃ and 1.4 OH per nm²", "notation": "A star marks what is bound to the surface. hfac is hexafluoroacetylacetonato.", "series": [{"series": "Selective deposition: Cu(hfac)₂ [bis(hexafluoroacetylacetonato)copper] on each surface", "what_changes": "the surface"}, {"series": "Selective deposition: each precursor on methylated amorphous SiO₂ (a model of SiOCH), with 2.8 Si–CH₃ and 1.4 OH per nm²", "what_changes": "the precursor"}], "method": {"slab": "The slab was cut from a glass that the learned potential PET-MAD-S 1.6 quenched from the melt, and that r²SCAN+rVV10 relaxed to zero stress. Its lower part is held, and the cut bonds there are capped with H or OH. That potential chose which silanols to condense, and CH₃ then took the place of four of the six OH that were left. One OH lies in the open, and the other is sheltered, on a Si that also bears a CH₃. r²SCAN+rVV10 relaxed that, and found none of a learned potential's annealed forms lower. The cell holds 2 copies of that patch, and the counts and areas in its description are for one. For this record DFT relaxed all but the 68 held atoms of the slab's 218 (Si₅₈C₈H₄₀O₁₁₂), in a periodic cell of 16.90 by 17.16 Å at 90° (2.90 nm²) that is 35 Å high.", "dft": "Plane-wave PAW DFT, with a cutoff of 570 eV (around which the plane waves fade out), the Γ point alone, Gaussian smearing of 0.01 eV and a dipole correction. Each gas is one molecule in a box, at the same cutoff. Structures were converged on r²SCAN+rVV10's own forces, to 0.03 eV/Å unless a doubt says otherwise, by our optimiser, in which a learned potential only chooses the next point. Each energy is then a single point with a search for lower electronic states, magnetic ones included. The values in HSE06-D3(BJ), optB88-vdW, rev-vdW-DF2 and ωB97M-V are such single points on r²SCAN+rVV10's structures, and not those methods' own minima or saddles.", "search_for_poses": "Poses of the whole molecule were proposed by the learned potential PET-MAD-S 1.6.0 and another learned potential, from 240 starts and by brief heating. DFT relaxed 7 of the lowest. The bound state is the lowest that stayed whole, of those and of the reactions' own starts, and a lower one may exist.", "search_for_reactions": "The sorts of reaction were chosen by rule, from the molecule's groups and the face's sites. Each was searched with the potential PET-MAD (PET-MAD-S 1.6, learned from r²SCAN without spin), with D3(BJ) added, from many docked starts at a few sites of each kind and from the lowest poses, by climbing from half-made bonds and by driving them. A second search with a learned potential proposed further paths. DFT followed the likeliest paths of the likeliest sorts, going by their tops and by how firmly their products are held. A product is its own path's, where one was joined, and a lower one may lie at another site. A saddle has a negative curvature in DFT, and was followed down on both sides. No barrier was searched for between the gas, the bound state and a path's own start. A lower path, or another reaction altogether, may exist.", "warnings": "The optimiser's points go through the program's interface for dynamics, which can warn of a trajectory's energy whenever the search jumps to an unrelated structure. A real change of electronic state at a given structure shows against its single point, and is then listed as a doubt.", "states": "All of these are r²SCAN+rVV10's, unless a key names another method. An atom's number is its place in the cell, and a bonded neighbour is any atom within about 1.3 times the sum of the covalent radii, which at a saddle can be a mere contact. An imaginary wavenumber is from DFT's curvature along a direction that the optimiser's model gave, so its size is a lower limit. Atoms' moments are Hirshfeld's. A slab's gap and edges are those of the whole thin slab at its k-points, surface states and underside included, so they aren't the material's own. Where a molecule has no bound empty level, its LUMO is a state of its box. The dipole is the whole cell's, and is positive where its positive end is on top. Lists of vibrations hold the other atoms still, and so can give a smaller imaginary one. Positions are those of the molecule and the atoms that hold it, with the vacuum along +z."}, "known_errors": ["This method's transition states missed our check against measurements: r²SCAN+rVV10 put 18 of 19, mostly of small molecules on silicon and metals, lower against the gas than experiments do, and was off by 0.38 eV on average (76% of their mean size, or 3.7 decades in a rate at 250 °C), and rev-vdW-DF2 by 0.30 eV (59%). A second check judged r²SCAN+rVV10's mean errors by pass marks that we fixed beforehand. Its measurements are mostly of small molecules, and its desorptions mostly of weakly bound ones, near 200 K. The 55 free-energy barriers to desorption from metals were 22% off, mostly too high, which passes, but is no better than guessing one value for all (rev-vdW-DF2 was 30% off, mostly too low, and misses). Without Au and Ag r²SCAN+rVV10's error is 32%, which would miss. The 31 on bare oxides and graphite were 18% off, which passes (rev-vdW-DF2 was 29% off, and misses). The 20 prefactors of desorption were 1.5 decades off, mostly too high, which only just passes, but is no better than guessing one value for all. The 16 free-energy barriers to a first reaction on metals were 26% off, mostly too low, which misses (rev-vdW-DF2 was 26% off, mostly too low, and misses). The 14 free-energy barriers to a layer's decomposition on metals were 51% off, mostly too high, which misses, and is no better than guessing one value for all (rev-vdW-DF2 was 50% off, and misses). The worst was four times too high, in a perfect layer that left its fragments no free site, and 3 more layers gave no value. The 10 chances that a precursor reacts at a collision were 4.2 decades off, too high in 8, which misses, and is no better than guessing one value for all (rev-vdW-DF2 was 4.0 decades off, too high in 8, and misses). About half of those references are our estimates from the dose that saturates a face, whereas the calculation is for its best site. The 12 chances that H₂ or CH₄ reacts at a collision with a metal were 1.6 decades off, too high in 12, which passes (rev-vdW-DF2 was 1.0 decades off, too high in 10, and passes). The 43 full layers' densities were 27% off, which misses. On metals the outcome was right for 42 of 43 molecules that react on heating, and 18 of 27 that leave whole, which misses. Another 5 of its slowest cases hadn't ended. No rate was checked for a precursor of Mo, Ru or Hf, on a native oxide, or for any precursor on a layer.", "In r²SCAN+rVV10, 39 bound states moved by 0.02 eV on average (1% of the binding), and by 0.2 eV at most. The tops of 34 fastest reactions moved by 0.11 eV (11% of the barrier): four were lower by 0.1 to 0.5 eV, and three were higher, the worst by 0.8 and 1.2 eV. Once a slower reaction's top fell by 0.5 eV, which made it the fastest. Both searches share their potentials and their rules for sites, so they can miss the same path.", "Outside the rates, energies are electronic ones, extrapolated to no smearing, with no zero-point, thermal or entropy terms and no spin–orbit coupling. They hold for this slab and coverage, and the slab's size wasn't varied for this case.", "The face is one ideal slab, without steps, defects or impurities other than any that its description names, and it carries one such molecule in each cell.", "These are calculated steps on ideal slabs, and no forecast of whether or where a film grows, even where the methods agree. A rule that we built on such steps called 22 of 50 published cases of selective deposition rightly (44%), where always saying “no selectivity” gets 25.", "The SiOCH slab may not be in its lowest form. "], "doubts": ["This is one patch of 1.5 nm² of one glass, whose sites differ from each other and from other patches'. It has strained small rings, and hollows about 5 Å deep. Its methyls are all on top, where a real low-k film also has them inside, and often pores."], "binding": {"value": {"quantity": "adsorption energy, which is negative where it binds. With its sign turned it's the barrier to desorption, if none lies in the way of adsorption", "eV": {"r²SCAN+rVV10": -1.28, "HSE06-D3(BJ)": -1.15, "optB88-vdW": -1.5, "rev-vdW-DF2": -0.99, "ωB97M-V": -1.34}, "agreement": "The slab's 5 methods with dispersion agree on the sign, and span 0.51 eV, or 40% of r²SCAN+rVV10's value."}, "relaxed_poses_above_the_lowest_in_r²SCAN+rVV10_eV": "0.00, 0.00, 0.01, 0.01, 0.02, 0.02, 0.19. These are the relaxations' own energies, before any search for a lower magnetic state.", "held_by": "1 hydrogen bond between its O and the face's H", "shortest_distances_Å": {"its O to the face's H": 2.1}, "states": {"the surface alone": {"bonded_neighbours_Å": {"O145": "Si149 1.61, Si133 1.63", "H213": "O211 0.96"}, "bader_charges_e": {"O145": -1.67, "H213": 0.61}, "gap_eV": {"r²SCAN+rVV10": 6.29, "HSE06-D3(BJ)": 7.32}, "band_edges_from_the_vacuum_eV": {"r²SCAN+rVV10": {"highest_filled": -7.73, "lowest_empty": -1.43}, "HSE06-D3(BJ)": {"highest_filled": -8.56, "lowest_empty": -1.24}}, "dipole_e_Å": -0.27}, "the free molecule": {"bonded_neighbours_Å": {"Cu219": "O232 1.91, O239 1.91, O225 1.91, O246 1.91", "O232": "C227 1.26, Cu219 1.91"}, "bader_charges_e": {"Cu219": 1.24, "O232": -1.15}, "moments_muB": {"molecule": 1.0, "Cu219": 0.63}, "homo_lumo_gap_eV": {"r²SCAN+rVV10": 1.88, "HSE06-D3(BJ)": 4.08}}, "the bound molecule": {"bonded_neighbours_Å": {"O145": "Si149 1.63, Si133 1.65", "H213": "O211 0.96", "Cu219": "O225 1.91, O246 1.91, O239 1.91, O232 1.96", "O232": "C227 1.26, Cu219 1.96"}, "bader_charges_e": {"O145": -1.67, "H213": 0.64, "Cu219": 1.26, "O232": -1.18, "sum over the atoms from the gas": -0.05}, "moments_muB": {"cell": 1.0, "Cu219": 0.64}, "gap_eV": {"r²SCAN+rVV10": 1.89, "HSE06-D3(BJ)": 3.87}, "dipole_e_Å": -0.38}}, "vibrations": {"method": "r²SCAN+rVV10, harmonic, with imaginary wavenumbers written as negative", "moving_atoms": "C10H3CuF12O4", "zero_point_energy_less_the_reactants_eV": 0.02, "wavenumbers_per_cm": [3656, 3239, 3228, 1653, 1641, 1571, 1568, 1510, 1490, 1341, 1335, 1254, 1250, 1199, 1194, 1193, 1181, 1157, 1154, 1150, 1135, 1129, 1121, 1120, 1114, 967, 965, 882, 823, 821, 819, 818, 779, 778, 747, 746, 733, 728, 688, 678, 605, 599, 594, 587, 530, 528, 525, 521, 516, 510, 508, 480, 420, 401, 363, 359, 345, 320, 313, 272, 269, 267, 263, 261, 249, 235, 217, 208, 170, 146, 136, 127, 117, 113, 106, 100, 91, 66, 56, 50, 47, 44, 40, 38, 34, 34, 31, 24, 23, 20]}, "positions_Å": "Si133 9.69 4.83 13.94; O145 8.36 5.05 14.90; Si149 6.84 5.13 14.33; O211 8.49 9.82 15.85; H213 8.28 8.96 16.23; Cu219 8.87 5.89 17.21; F220 6.66 3.20 20.14; C221 5.94 3.56 19.08; F222 4.68 3.79 19.49; F223 5.91 2.54 18.22; C224 6.57 4.80 18.41; O225 7.69 4.56 17.90; C226 5.89 6.01 18.45; C227 6.38 7.13 17.78; C228 5.47 8.37 17.83; F229 5.28 8.75 19.11; F230 5.99 9.40 17.17; F231 4.26 8.09 17.31; O232 7.46 7.25 17.15; H233 4.93 6.07 18.94; F234 12.89 3.41 18.09; C235 12.42 4.40 18.87; F236 13.49 5.08 19.33; F237 11.79 3.86 19.90; C238 11.48 5.30 18.04; O239 10.29 4.90 18.02; C240 12.04 6.39 17.38; C241 11.27 7.18 16.53; C242 12.04 8.22 15.69; F243 12.92 8.90 16.46; F244 11.22 9.10 15.12; F245 12.74 7.61 14.72; O246 10.03 7.13 16.33; H247 13.09 6.59 17.47"}, "reactions": [{"sort": "exchange of its hfac with the face's O–H", "equation": "O–H* + Cu(hfac)₂ → O–Cu(hfac)* + Hhfac", "outcome": "DFT joined no sound path from the reactants to the product. A further search near the proposed top found a saddle.", "values": [{"quantity": "barrier, from the bound molecule to the highest saddle", "eV": {"r²SCAN+rVV10": 1.28, "HSE06-D3(BJ)": 1.19, "optB88-vdW": 1.25, "rev-vdW-DF2": 1.15, "ωB97M-V": 1.26}, "agreement": "The slab's 5 methods with dispersion span 0.13 eV, or 10% of r²SCAN+rVV10's value."}, {"quantity": "energy of the highest saddle, from the reactants apart", "eV": {"r²SCAN+rVV10": 0.0, "HSE06-D3(BJ)": 0.03, "optB88-vdW": -0.25, "rev-vdW-DF2": 0.16, "ωB97M-V": -0.08}, "agreement": "The slab's 5 methods with dispersion disagree on the sign, and span 0.41 eV."}, {"quantity": "reaction energy with the by-product in the gas, from the reactants apart", "eV": {"r²SCAN+rVV10": 0.43, "HSE06-D3(BJ)": 0.37, "optB88-vdW": 0.11, "rev-vdW-DF2": 0.38, "ωB97M-V": 0.37}, "agreement": "The slab's 5 methods with dispersion agree on the sign, and span 0.32 eV, or 74% of r²SCAN+rVV10's value."}], "states": [{"state": "the saddle", "lengths_Å": {"H214–O239": 0.98, "Cu219–O212": 1.81, "O212–H214": 2.44, "Cu219–O216": 3.98, "Cu219–O239": 3.62, "Cu219–O246": 2.1}, "imaginary_wavenumber_per_cm": 92, "bonded_neighbours_Å": {"O212": "Si142 1.59, Cu219 1.81", "H214": "O239 0.98", "O216": "H218 0.97, Si144 1.64", "Cu219": "O212 1.81, O232 1.86, O225 1.93, O246 2.10", "O239": "H214 0.98, C238 1.31", "O246": "C241 1.24, Cu219 2.10"}, "bader_charges_e": {"O212": -1.46, "H214": 0.64, "O216": -1.46, "Cu219": 1.25, "O239": -1.14, "O246": -1.19}, "moments_muB": {"cell": 1.0, "Cu219": 0.66}, "gap_eV": {"r²SCAN+rVV10": 1.76, "HSE06-D3(BJ)": 3.61}, "dipole_e_Å": -0.05}, {"state": "the surface after the step", "is": "a minimum", "lengths_Å": {"Cu219–O211": 1.76}, "bonded_neighbours_Å": {"O211": "Si141 1.60, Cu219 1.76", "Cu219": "O211 1.76, O232 1.85, O225 1.88"}, "bader_charges_e": {"O211": -1.43, "Cu219": 1.18}, "moments_muB": {"cell": 1.0, "Cu219": 0.63, "O211": 0.13, "O225": 0.11}, "gap_eV": {"r²SCAN+rVV10": 1.66, "HSE06-D3(BJ)": 3.44}, "band_edges_from_the_vacuum_eV": {"r²SCAN+rVV10": {"highest_filled": -7.0, "lowest_empty": -5.34}, "HSE06-D3(BJ)": {"highest_filled": -7.81, "lowest_empty": -4.37}}, "dipole_e_Å": -0.22}], "vibrations_at_its_top": {"method": "r²SCAN+rVV10, harmonic, with imaginary wavenumbers written as negative", "moving_atoms": "C10H4CuF12O5", "zero_point_energy_less_the_reactants_eV": 0.03, "wavenumbers_per_cm": [3776, 3526, 3248, 3222, 1662, 1637, 1603, 1560, 1493, 1465, 1408, 1337, 1283, 1255, 1246, 1208, 1202, 1189, 1184, 1154, 1150, 1142, 1139, 1138, 1126, 1115, 1091, 966, 931, 888, 855, 830, 821, 816, 791, 781, 776, 747, 745, 737, 725, 682, 652, 614, 594, 589, 584, 572, 541, 525, 517, 512, 509, 501, 490, 440, 431, 400, 356, 339, 319, 309, 305, 283, 267, 265, 257, 253, 239, 229, 221, 208, 192, 182, 169, 122, 119, 111, 110, 97, 84, 75, 66, 55, 54, 47, 42, 32, 30, 27, 22, 20, 15, 14, 12, -102]}, "positions_Å": {"the saddle": "Si142 16.18 1.70 14.52; Si144 18.53 6.59 14.59; O211 25.33 9.84 15.89; O212 16.87 1.09 15.82; H213 25.57 8.92 16.00; H214 16.80 -0.45 17.71; O216 17.91 5.08 14.68; H218 17.67 4.74 13.80; Cu219 17.39 2.08 17.25; F220 13.57 1.89 19.78; C221 13.94 3.13 19.42; F222 13.71 3.95 20.45; F223 13.17 3.51 18.40; C224 15.42 3.12 18.99; O225 15.63 2.38 17.99; C226 16.34 3.89 19.69; C227 17.68 3.91 19.33; C228 18.64 4.88 20.04; F229 19.75 4.25 20.43; F230 19.00 5.85 19.19; F231 18.09 5.46 21.12; O232 18.26 3.24 18.43; H233 16.00 4.51 20.51; F234 15.88 -3.92 17.62; C235 17.11 -3.62 18.04; F236 17.97 -4.50 17.55; F237 17.11 -3.72 19.38; C238 17.49 -2.19 17.68; O239 16.53 -1.35 17.96; C240 18.73 -1.87 17.20; C241 19.16 -0.52 17.15; C242 20.45 -0.18 16.37; F243 21.13 -1.27 16.00; F244 21.26 0.58 17.12; F245 20.12 0.51 15.27; O246 18.59 0.43 17.72; H247 19.38 -2.66 16.86", "the surface after the step": "Si142 16.17 1.68 14.49; Si144 18.54 6.57 14.57; O211 8.38 9.79 15.86; O212 16.88 1.24 15.88; H214 17.13 0.33 16.00; O216 17.95 5.04 14.60; H218 17.71 4.75 13.71; Cu219 9.51 8.49 16.24; F220 13.63 9.88 15.35; C221 13.64 8.61 15.72; F222 14.50 8.48 16.75; F223 14.12 7.87 14.70; C224 12.25 8.11 16.13; O225 11.30 8.87 15.78; C226 12.18 6.90 16.81; C227 10.97 6.37 17.22; C228 10.97 5.06 18.03; F229 12.06 4.32 17.78; F230 10.98 5.37 19.34; F231 9.89 4.33 17.79; O232 9.82 6.87 17.07; H233 13.09 6.36 17.00"}}], "rates": {"about": "Rates are by transition-state theory, from each named method's energies on r²SCAN+rVV10's structures, with a value for each temperature. The spread is the range of the methods' logarithms. rev-vdW-DF2 and optB88-vdW are close kin, so their agreement shows little. Gases are ideal, with their translation, rigid rotation, symmetry number and spin. Calculated vibrations are r²SCAN+rVV10's harmonic ones, of the whole molecule and of the surface's light atoms that it engages. A small imaginary one counts as real, and any under 50 cm⁻¹ is raised to that. Every site is taken to cover 0.2 nm², to match the calculated one, to ignore its neighbours and to trap each molecule that strikes it while it's empty. Desorption follows from that by detailed balance. “At once” marks a constant over kT/h, about 10¹³ s⁻¹, where this theory fails and no spread is given. A reaction's rate is how fast an unreacted site is converted for good, if that were its only reaction. A product can fall back until its by-product leaves, or until a further step uses it up, which is assumed to take a second. Only the time that a site spends unreacted is counted, so a rate can exceed that step's. The rate includes the wait for a molecule, so it can't exceed the collisions, and methods that all reach that limit may still differ on the barrier. Tunnelling, other conformers and a weakly bound molecule's free gliding are left out, so the spread isn't the whole error. These are single steps on an ideal face, and not rates of growth.", "celsius": [150, 250, 350, 450], "gas_pressure_Pa": 10, "log10_collisions_with_a_site_per_second": [4.1, 4.0, 4.0, 4.0], "the_whole_molecule": {"vibrations": "calculated", "entropy_of_adsorption_J_per_mol_K_at_250_C_and_1_bar": -212, "desorption": {"log10_prefactor_per_second_at_250_C": 18.9, "arrhenius_activation_energy_eV_at_250_C": {"r²SCAN+rVV10": 1.17, "rev-vdW-DF2": 0.88, "optB88-vdW": 1.4, "HSE06-D3(BJ)": 1.05, "ωB97M-V": 1.23}, "log10_rate_constant_per_second": {"r²SCAN+rVV10": [4.8, 7.5, 9.3, 10.6], "rev-vdW-DF2": [8.3, 10.3, 11.7, 12.6], "optB88-vdW": [2.2, 5.4, 7.5, 9.1], "HSE06-D3(BJ)": [6.3, 8.7, 10.3, 11.5], "ωB97M-V": [4.1, 7.0, 8.9, 10.2], "spread": [6.1, 4.9, 4.2, 3.5]}}, "log10_share_of_sites_taken_if_it_did_not_react": {"r²SCAN+rVV10": [-0.8, -3.5, -5.4, -6.7], "rev-vdW-DF2": [-4.2, -6.3, -7.7, -8.7], "optB88-vdW": [0.0, -1.4, -3.6, -5.1], "HSE06-D3(BJ)": [-2.3, -4.7, -6.4, -7.5], "ωB97M-V": [-0.3, -3.0, -4.9, -6.3], "spread": [4.2, 4.9, 4.1, 3.6]}}, "reactions": [{"equation": "O–H* + Cu(hfac)₂ → O–Cu(hfac)* + Hhfac", "vibrations": "calculated", "over_its_transition_state_from_the_bound_molecule": {"log10_prefactor_per_second_at_250_C": 12.7, "arrhenius_activation_energy_eV_at_250_C": {"r²SCAN+rVV10": 1.29, "rev-vdW-DF2": 1.16, "optB88-vdW": 1.26, "HSE06-D3(BJ)": 1.2, "ωB97M-V": 1.27}, "log10_rate_constant_per_second": {"r²SCAN+rVV10": [-2.7, 0.3, 2.2, 3.7], "rev-vdW-DF2": [-1.1, 1.5, 3.3, 4.6], "optB88-vdW": [-2.3, 0.6, 2.5, 3.9], "HSE06-D3(BJ)": [-1.6, 1.1, 3.0, 4.3], "ωB97M-V": [-2.5, 0.4, 2.4, 3.8], "spread": [1.6, 1.2, 1.1, 0.9]}}, "log10_chance_that_a_colliding_molecule_reacts_before_it_leaves": {"r²SCAN+rVV10": [-7.5, -7.3, -7.1, -6.9], "rev-vdW-DF2": [-9.5, -8.8, -8.4, -8.1], "optB88-vdW": [-4.5, -4.8, -5.0, -5.2], "HSE06-D3(BJ)": [-7.9, -7.6, -7.4, -7.2], "ωB97M-V": [-6.7, -6.6, -6.5, -6.4], "spread": [5.0, 4.0, 3.4, 2.9]}, "log10_rate_per_site_per_second": {"r²SCAN+rVV10": [-3.5, -3.3, -3.1, -3.0], "rev-vdW-DF2": [-5.4, -4.8, -4.4, -4.1], "optB88-vdW": [-2.3, -0.8, -1.1, -1.2], "HSE06-D3(BJ)": [-3.9, -3.6, -3.4, -3.2], "ωB97M-V": [-2.8, -2.5, -2.5, -2.5], "spread": [3.1, 4.0, 3.3, 2.9]}}]}, "run_times": ["placing of the adsorbate's starts, by geometry alone: 8 s on 4 vCPUs (Intel Xeon).", "relaxations with a learned potential, and not DFT, 2 runs (247 atoms): 4 to 89 s each on one shared H100.", "anneals by molecular dynamics, and relaxations with a learned potential, and not DFT, 2 runs (232 to 247 atoms): 46 to 72 s each on one shared H100.", "search for poses with the learned potential PET-MAD-S 1.6.0 and D3 (247 atoms): 4,179 s on 16 vCPUs (Intel Xeon).", "r²SCAN+rVV10 relaxation, with the learned potential PET-MAD choosing the steps, 4 runs (218 atoms): 143 to 465 s each on 16 vCPUs (AMD EPYC, Intel Xeon).", "a run of the DFT code that needed more memory, 11 runs (29 to 232 atoms): 110 to 740 s each on 16 vCPUs (AMD EPYC, Intel Xeon).", "r²SCAN+rVV10 single point, with a search for lower electronic states, 9 runs (218 to 247 atoms): 90 to 473 s each on 32 vCPUs (AMD EPYC, Intel Xeon).", "r²SCAN+rVV10 relaxation of a molecule in the DFT code, with the learned potential PET-MAD choosing the steps (29 atoms): 97 s on 16 vCPUs (AMD EPYC).", "r²SCAN+rVV10 single point of a molecule in the DFT code, with a search for lower electronic states (29 atoms): 57 s on 16 vCPUs (AMD EPYC).", "r²SCAN+rVV10 relaxation, with the learned potential PET-MAD choosing the steps, 9 runs (232 to 247 atoms): 290 to 932 s each on 32 vCPUs (AMD EPYC, Intel Xeon).", "search for the step's paths with the learned potential PET-MAD and D3(BJ) (247 atoms): 9,075 s on 16 vCPUs (Intel Xeon).", "first guesses at the step's saddles with the learned potential PET-MAD and D3(BJ) (247 atoms): 1,529 s on 16 vCPUs (AMD EPYC).", "searches for saddles and their ends with a learned potential, and not DFT, 3 runs (247 atoms): 35 to 343 s each on one shared H100.", "turning groups about their bonds, with no energies: 4 s on 4 vCPUs (AMD EPYC).", "checks of the proposed structures with the learned potential PET-MAD and D3(BJ) (247 atoms): 930 s on 8 vCPUs (AMD EPYC).", "r²SCAN+rVV10 search for saddles and their ends in the DFT code, with the learned potential PET-MAD choosing the steps (247 atoms): 54,036 s on 32 vCPUs (Intel Xeon).", "search for the lowest product with the learned potential PET-MAD and D3(BJ) (247 atoms): 1,200 s on 16 vCPUs (Intel Xeon).", "r²SCAN+rVV10 relaxation of a molecule in the DFT code, with the learned potential PET-MAD choosing the steps (15 atoms): 32 s on 8 vCPUs (AMD EPYC).", "r²SCAN+rVV10 single point of a molecule in the DFT code, with a search for lower electronic states (15 atoms): 31 s on 8 vCPUs (AMD EPYC).", "r²SCAN+rVV10 search near a path's top in the DFT code, with the learned potential PET-MAD choosing the steps (247 atoms): 2,666 s on 32 vCPUs (Intel Xeon).", "rev-vdW-DF2 single point, with a search for lower electronic states, 2 runs (247 atoms): 180 to 205 s each on 32 vCPUs (AMD EPYC, Intel Xeon).", "optB88-vdW single point, with a search for lower electronic states, 2 runs (247 atoms): 161 to 369 s each on 32 vCPUs (AMD EPYC).", "HSE06-D3(BJ) single point, with a search for lower electronic states, 3 runs (232 to 247 atoms): 572 to 1,791 s each on 32 vCPUs (AMD EPYC, Intel Xeon).", "a run of the DFT code that needed more memory, 3 runs (232 to 247 atoms): 1,432 to 1,672 s each on 32 vCPUs (Intel Xeon).", "ωB97M-V single point, with a search for lower electronic states, 3 runs (232 to 247 atoms): 1,891 to 2,926 s each on 60 vCPUs (AMD EPYC, Intel Xeon).", "rev-vdW-DF2 single point of a molecule in the DFT code, with a search for lower electronic states (29 atoms): 85 s on 16 vCPUs (AMD EPYC).", "optB88-vdW single point of a molecule in the DFT code, with a search for lower electronic states (29 atoms): 84 s on 16 vCPUs (AMD EPYC).", "HSE06-D3(BJ) single point of a molecule in the DFT code, with a search for lower electronic states, 2 runs (15 to 29 atoms): 122 to 242 s each on 16 vCPUs (Intel Xeon).", "ωB97M-V single point of a molecule in the DFT code, with a search for lower electronic states (29 atoms): 550 s on 32 vCPUs (AMD EPYC).", "rev-vdW-DF2 single point of a molecule in the DFT code, with a search for lower electronic states (15 atoms): 32 s on 8 vCPUs (AMD EPYC).", "optB88-vdW single point of a molecule in the DFT code, with a search for lower electronic states (15 atoms): 39 s on 8 vCPUs (AMD EPYC).", "ωB97M-V single point of a molecule in the DFT code, with a search for lower electronic states (15 atoms): 228 s on 16 vCPUs (Intel Xeon).", "rev-vdW-DF2 single point, with a search for lower electronic states, 2 runs (218 to 232 atoms): 127 to 790 s each on 16 vCPUs (AMD EPYC, Intel Xeon).", "optB88-vdW single point, with a search for lower electronic states, 2 runs (218 to 232 atoms): 170 to 429 s each on 16 vCPUs (AMD EPYC).", "HSE06-D3(BJ) single point, with a search for lower electronic states (218 atoms): 31 s on one H200.", "ωB97M-V single point, with a search for lower electronic states (218 atoms): 81 s on one H200.", "r²SCAN+rVV10 force constants by finite differences in the DFT code, 8 runs (232 to 247 atoms): 1,893 to 5,544 s each on 32 vCPUs (AMD EPYC, Intel Xeon).", "r²SCAN+rVV10 force constants by finite differences in the DFT code, 4 runs (29 to 218 atoms): 299 to 3,607 s each on 16 vCPUs (AMD EPYC, Intel Xeon).", "r²SCAN+rVV10 force constants by finite differences in the DFT code (15 atoms): 734 s on 8 vCPUs (Intel Xeon)."]}